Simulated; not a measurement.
{"formula": "Tb4GaSbS9", "space_group": "Aea2", "property": "relaxed structure and ground state", "method": {"name": "MS2", "program": "VASP 6.6.1", "in_general": "The crystal is relaxed with density functional theory in VASP, a plane-wave PAW code, using MS2, a meta-GGA functional, with spin. DFT starts from a learned potential's guess (PET-MAD or PET-OMat) where that lies near the starting structure, and from the starting structure too where the guess goes far. A few collinear magnetic orders are tried wherever a moment survives, and the relaxation keeps the starting symmetry unless such an order lowers it. All this is at 0 K, for perfectly ordered crystals, without zero-point energy, spin–orbit coupling, a Hubbard U or long-range dispersion forces. VASP gives the energies, forces and stresses, and our own optimiser moves the atoms and the cell, with the stress corrected for the finite cutoff. In our tests, runs on one structure settled in states up to 0.17 eV per atom apart, and volumes were up to 8% too small.", "caveats": ["Holding 4f in the core can leave false steps in formation energy against La and Lu, which keep it in the valence. We haven't measured them in MS2. A frozen 4f shell overstates the lanthanides' contraction. In our r²SCAN tests against measured cells, insulators' volumes were typically 2% too large with Pr or Nd and 1 to 2% too small with Dy to Tm, against 0.5% too large with Y, La or Lu.", "Our PAW files hold the 4f electrons of Tb in the core, as those of a trivalent ion, so its 4f moments and levels are left out unless a method treats that shell by name."]}, "notes": ["Tb is calculated as trivalent, with its 4f electrons held in the core, so their moment and levels are left out.", "Holding 4f in the core can leave false steps in formation energy against La and Lu, which keep it in the valence. We haven't measured them in MS2. A frozen 4f shell overstates the lanthanides' contraction. In our r²SCAN tests against measured cells, insulators' volumes were typically 2% too large with Pr or Nd and 1 to 2% too small with Dy to Tm, against 0.5% too large with Y, La or Lu."], "values": {"volume_Å3_per_atom": 21.78, "density_g_per_cm3": 5.67, "formation_energy_eV_per_atom": -1.677, "band_gap_eV": 2.5, "least_direct_gap_eV": 2.56, "magnetic_order_without_4f_moments": "none"}, "structure": {"cell": {"a": 13.474, "b": 13.774, "c": 14.085}, "sites": [["Tb", "8b", 0.1, 0.1724, 0], ["Tb", "8b", 0.1042, 0.1095, 0.4522], ["Tb", "8b", 0.1851, 0.1662, 0.7192], ["Tb", "8b", 0.1872, 0.3908, 0.4925], ["Ga", "8b", 0.0912, 0.3947, 0.2282], ["Sb", "8b", 0.1129, 0.4165, 0.7633], ["S", "4a", 0, 0, 0.0081], ["S", "4a", 0, 0, 0.6353], ["S", "8b", 0.0127, 0.1951, 0.8205], ["S", "8b", 0.0689, 0.2537, 0.5756], ["S", "8b", 0.0822, 0.093, 0.2559], ["S", "8b", 0.0992, 0.4085, 0.9375], ["S", "8b", 0.1897, 0.3007, 0.1328], ["S", "8b", 0.1978, 0.4873, 0.3168], ["S", "8b", 0.2442, 0.2333, 0.3868], ["S", "8b", 0.2469, 0.058, 0.0716]], "relaxed_in": "MS2", "starting_structure": "a measured one from the Crystallography Open Database", "before_relaxation": {"space_group": "Aea2", "cell": {"a": 13.53, "b": 13.85, "c": 14.05}, "sites": [["Tb", "8b", 0.1008, 0.1716, 0], ["Tb", "8b", 0.1036, 0.1113, 0.4472], ["Tb", "8b", 0.1824, 0.1658, 0.7167], ["Tb", "8b", 0.1864, 0.3908, 0.4897], ["Ga", "8b", 0.0919, 0.3949, 0.2266], ["Sb", "8b", 0.1129, 0.4203, 0.7594], ["S", "4a", 0, 0, 0.0079], ["S", "4a", 0, 0, 0.6345], ["S", "8b", 0.0088, 0.1957, 0.8211], ["S", "8b", 0.0681, 0.2531, 0.5738], ["S", "8b", 0.0814, 0.0941, 0.2491], ["S", "8b", 0.0994, 0.4105, 0.9327], ["S", "8b", 0.1901, 0.3014, 0.1312], ["S", "8b", 0.1971, 0.4887, 0.3149], ["S", "8b", 0.2458, 0.2342, 0.3837], ["S", "8b", 0.2489, 0.0573, 0.0688]]}}, "measured": ["Measured at an unlisted temperature: a = 13.530 Å, b = 13.850 Å and c = 14.050 Å (Chen et al., Journal of the American Chemical Society, 2011; COD 4105842). The relaxed volume is 0.7% smaller. In the measured cell, the relaxed fractional coordinates put every atom within 0.07 Å of its measured place."], "notes_on_the_results": {"notes": ["Relaxed Tb₄GaSbS₉: space group Aea2, 60 atoms in the primitive cell, 21.78 Å³ per atom, 5.67 g/cm³", "Neighbours: Tb1 has 7 S (6 at 2.71 to 2.84 and 1 at 3.37 Å) [2 more S at 3.77 to 3.86 Å]. Tb2 has 7 S (6 at 2.68 to 2.79 and 1 at 3.30 Å) [2 more S at 3.63 to 3.69 Å]. Tb3 has 8 S (6 at 2.71 to 2.83 and 2 at 3.33 to 3.59 Å). Tb4 has 7 S at 2.68 to 2.99 Å [1 more S at 3.81 Å]. Ga has 4 S (1 at 2.28, 2 at 2.29 and 1 at 2.31 Å) [GaS₄ tetrahedron, angles 106 to 113°]. Sb has 4 S at 2.46 to 2.83 Å [SbS₄, all to one side, with angles of 80 to 158°]. S1 has 4 Tb (2 at 2.73 and 2 at 2.94 Å). S2 has 2 Ga at 2.31 Å (111° apart) and 4 Tb (2 at 3.30 and 2 at 3.59 Å). S3 has 1 Ga at 2.28 Å and 2 Tb at 2.75 and 2.81 Å. S4 and S9 have 4 Tb at 2.68 to 2.83 Å. S5 has 2 Sb at 2.47 and 2.63 Å and 2 Tb at 2.79 and 3.33 Å. S6 has 1 Sb at 2.46 Å and 4 Tb (3 at 2.76 to 2.99 and 1 at 3.37 Å). S7 has 1 Ga at 2.29 Å and 3 Tb (1 at 2.79, 1 at 2.84 and 1 at 2.86 Å). S8 has 1 Ga at 2.29 Å, 2 Tb at 2.81 and 2.83 Å and 1 Sb at 2.83 Å. S10 has 4 Tb (1 at 2.68, 1 at 2.71 and 2 at 2.72 Å). The shortest Tb–Sb distance is 3.64 Å, Ga–Ga 3.80 Å, Sb–Sb 3.81 Å, Tb–Ga 3.82 Å and Tb–Tb 3.97 Å.", "Formation energy: −1.677 eV per atom, from hcp Tb (space group P6_3/mmc), α-Ga (space group Cmce), rhombohedral Sb (space group R-3m) and orthorhombic S₈ (space group Fddd).", "Magnetism: no moments survive from a start with parallel spins. Tb's 4f moment is left out, since its 4f electrons are held in the core.", "Band gap (MS2): 2.50 eV, indirect, from a point near k = (0.33, 0, 0) to the zone-boundary point k = (0, 0, 1). The least direct gap is 2.56 eV, at a point near k = (0.22, 0, 0). Here k is in the reciprocal axes of the conventional cell."]}, "run_times": {"this_calculation": ["The learned potential PET-OMat, first guess at the structure, which DFT may not use (60 atoms): 9 s on 4 vCPUs (AMD EPYC).", "VASP, MS2 single point, 2 runs (60 atoms): 23 min (4 k-points, spin-polarised, light settings) and 34 min (3×3×3 k-mesh) on 16 vCPUs.", "The learned potential PET-OMat, finite-difference Hessian to precondition DFT's relaxation (60 atoms): 21 s on 4 vCPUs (Intel Xeon).", "VASP, MS2 relaxation (60 atoms, 4 k-points, 4 steps): 39 min on 32 vCPUs (Intel Xeon).", "VASP, MS2 single point with band energies (60 atoms, 8 k-points, bands at 78 k-points): 85 min on 32 vCPUs (Intel Xeon).", "Together these used 81 vCPU-hours."]}}